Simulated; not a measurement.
{"formula": "NiPtCu", "space_group": "Imm2", "property": "Bader charges", "method": {"name": "r²SCAN, with Bader's analysis of the density", "program": "our DFT code", "known_error": "In our tests on over 100 crystals, our DFT code's and VASP's mean charges of an element differed by 0.01 e in the median, and by about 0.3 e at most, in perchlorates, where our DFT code's match a calculation with all the electrons."}, "notes": ["A Bader charge is not an oxidation state: in a salt it's usually smaller, and in an alloy it also counts how the atoms share the space.", "Our own script averages the atoms' charges, and gives any maximum of the density on a bond between two like atoms of a non-metal or metalloid to those atoms.", "Electrons between the atoms, as in an electride, count as an atom's unless the density has a maximum there.", "The values leave out spin–orbit coupling.", "The remaining notes are on the crystal's structure and ground state.", "r²SCAN can give a metal moments that are too large, or that the real one lacks, and can choose the wrong order."], "structure": {"cell": {"a": 2.698, "b": 3.622, "c": 7.796}, "sites": [["Ni", "2a", 0, 0, 0], ["Pt", "2a", 0, 0, 0.3334], ["Cu", "2a", 0, 0, 0.6644]], "relaxed_in": "r²SCAN", "starting_structure": "a calculated one from the Alexandria database"}, "values": {"mean_charges_e": {"Ni": 0.33, "Pt": -0.58, "Cu": 0.26}, "mean_basin_volumes_Å3": {"Ni": 10.6, "Pt": 17.0, "Cu": 10.5}}, "ground_state": {"method": "r²SCAN", "program": "our DFT code", "energy_above_hull_meV_per_atom": 54, "magnetic_order": "ferromagnetic"}, "run_times": {"this_property": ["Our DFT code, r²SCAN single point with Bader charges (3 atoms, 8,192 k-points, spin-polarised): 2.8 min on 16 vCPUs (Intel Xeon)."]}}